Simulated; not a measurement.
{"material": "amorphous SiO₂/largely crystalline HfO₂ with an oxide layer of Pm, at 10.9×10¹⁴ cations/cm²", "family": "thinner and thicker dipole layers between amorphous silica and largely crystalline hafnia", "design": {"dopant": "Pm", "codopant": null, "share": 50, "cations": 12}, "added_cations_1e14_per_cm2": {"Pm": 10.88}, "method": "Learned potentials made this structure. NEP89 quenched the two films, and PET-MAD relaxed them, and then, with every mass set to 25 u, melted the middle of the stack at 5000 K, held it at 3200 K for 4.5 ps, cooled it to 1400 K in 9 ps and then to 100 K, and relaxed it. r²SCAN in our DFT code at 500 eV (PAW, Γ point, dipole correction) then relaxed it for up to 12 steps, towards 0.12 eV/Å. Atoms tagged 0 stayed where the potentials put them, and those tagged 2 moved as one body. The undoped stacks' and crystalline oxides' values were calculated beforehand in our DFT code, with the same PAW files. A threshold shift is the vacuum step of a blank, which is the same stack with a layer of HfO₂, less this stack's. The learned potential is poor for open 4f shells, so it melted La in place of Pm, and only the DFT relaxation tells the two apart. There Pm is trivalent, with its 4f electrons held in the core, so their levels are left out of the gap. The blank's layer has as many cations as this one. What HSE06 adds to the blank is taken from a blank with eight. No cell was tested for whether bonds still join the silica to the hafnia.", "check_against_measurements": "At this dose the method failed its check. With La, Al and Y, mean shifts from the blank were 0.37 V off, where predicting no shift gives 0.29, though the three came out in the measured order. From the stack with no layer, which wasn't the check's zero, they were 0.20 V off. The measured values were interpolated or scaled from other doses, and the other elements and quantities are unchecked at this one. No measured shift was compared for Pm.", "limits": "There is no silicon channel, gate metal or fixed charge, and the layer was put at the interface by hand. The potentials have no explicit long-range electrostatics. PET-MAD's energies favour large dipoles more than r²SCAN's do, so it probably exaggerates differences between layers. The slab's free faces can set its gap. The melt's height is fixed by an assumed volume for each oxide, which the added thickness mostly repeats.", "note": "This is one small glass. Its step scatters from glass to glass by 0.6 to 1.2 V, depending on the layer, so only the mean of many is a prediction. A state's shares are as our DFT code divides it among the atoms, and another division would give other shares.", "caution": "Some of these results are doubtful; see the notes after them.", "zero_of_the_shifts": "The blank only adds HfO₂ to HfO₂, which should shift nothing, yet its vacuum step lies 0.41 ± 0.05 V from that of the stack with no layer, for an unknown cause. So the zero of these shifts is unsure by about that much, and those from the blank were mostly more negative than the measured ones.", "threshold_shift_of_all_cells_V": {"mean": -0.833, "standard_error": 0.078, "cells": 128, "mean_from_the_stack_with_no_layer": -0.423}, "r2SCAN": {"vacuum_step_hafnia_less_silica_eV": -1.377, "slab_gap_eV": 4.082, "highest_filled_state_shares": {"O": 0.94, "Si": 0.0, "Hf": 0.02, "Pm": 0.04}, "lowest_empty_state_shares": {"O": 0.41, "Si": 0.0, "Hf": 0.56, "Pm": 0.03}, "threshold_shift_V": -0.606, "largest_force_left_eV_per_angstrom": 0.085, "dopants": {"Pm": {"effective_coordination_number": 5.53, "oxygen_bond_angstrom": 2.38, "share_of_its_oxygens_on_Si": 0.45, "share_of_its_oxygens_on_Hf": 0.47}}, "Si_O_Si_bridges": 40, "oxygens_on_one_Si": 16, "O_O_bonds": 0}, "structure_from_the_learned_potentials": {"cell_angstrom": [10.5, 10.5, 31.0], "elements": "O Si O O O O O O O O O O O Si Si Si O O Si Si O O O O Si Si O Si Si O Si O Si O O O O Si O Si Si O O O Si O O O O O Si O O O O O O O Si O Si O Si O O Si Si Si Si O O O Hf O O Hf Hf O O O O O O O O O O O O Hf O O O Hf O Hf O O O O O O Hf O Hf O O Hf Hf Hf O O Hf O O O Hf Hf O O O O Hf O Hf Hf O Hf O Hf O Hf O O Hf Hf O O O Hf O O O Hf Pm O O O Pm Pm O Pm O O O O Pm O O O Pm Pm O Pm Pm O O O Pm O Pm O O Pm", "tags": "011001110001000011001101111100011001001110000010100101100001111000110011111211222221112122211112112122211122112122221122112121221122211222111212111111111111111111111111111111", "positions_angstrom": [[9.02, 7.674, 6.226], [8.139, 7.965, 12.421], [3.246, 6.365, 10.968], [6.569, 7.898, 8.836], [5.704, 0.952, 7.878], [4.987, 6.7, 16.146], [3.334, 6.436, 18.126], [2.596, 1.948, 9.484], [7.184, 9.766, 6.288], [5.627, 4.313, 5.66], [6.888, 3.154, 7.545], [1.068, 2.949, 11.346], [9.786, 10.264, 6.186], [10.114, 6.482, 6.564], [3.222, 9.884, 6.506], [6.782, 3.162, 5.916], [9.43, 6.982, 12.687], [1.48, 7.535, 13.311], [4.653, 4.762, 6.926], [9.652, 3.538, 6.201], [5.666, 5.791, 10.48], [0.767, 6.895, 10.739], [3.261, 10.345, 8.058], [5.903, 2.348, 9.94], [7.075, 2.533, 16.273], [1.994, 6.25, 9.906], [2.13, 10.134, 10.54], [0.51, 6.728, 12.362], [9.175, 4.836, 8.823], [6.327, 1.685, 5.426], [5.993, 0.391, 6.354], [7.11, 10.407, 10.041], [3.272, 0.054, 11.665], [0.166, 2.249, 6.059], [3.303, 5.57, 6.501], [0.616, 5.078, 12.562], [5.41, 5.811, 7.892], [2.508, 6.942, 6.918], [3.454, 9.486, 12.863], [4.406, 5.253, 11.36], [7.637, 8.974, 9.506], [2.224, 7.022, 8.511], [3.272, 8.268, 6.426], [9.987, 6.098, 8.156], [8.67, 9.215, 6.717], [1.891, 0.118, 5.885], [8.158, 8.166, 10.807], [4.352, 3.371, 7.762], [6.58, 1.287, 12.315], [10.084, 5.055, 5.754], [0.534, 0.724, 6.588], [9.67, 4.428, 10.296], [1.067, 7.062, 6.207], [4.682, 0.127, 10.838], [7.296, 9.207, 17.719], [8.748, 9.251, 8.338], [8.274, 3.358, 5.345], [9.363, 3.619, 7.784], [5.638, 2.512, 8.351], [3.709, 3.804, 11.031], [6.095, 0.941, 10.812], [3.134, 1.443, 12.475], [10.28, 3.937, 11.693], [4.597, 10.316, 5.786], [0.81, 0.624, 8.218], [6.348, 6.304, 9.091], [2.331, 3.292, 10.317], [3.708, 7.431, 16.878], [2.168, 0.381, 9.108], [7.698, 5.417, 9.086], [6.928, 7.145, 13.145], [1.844, 4.651, 9.527], [0.359, 7.61, 20.495], [8.892, 1.127, 19.914], [7.25, 8.964, 21.907], [1.985, 0.811, 25.223], [2.024, 10.3, 21.478], [8.967, 3.666, 19.95], [3.734, 7.21, 25.654], [3.734, 10.017, 25.595], [7.233, 10.019, 25.603], [7.236, 1.96, 25.653], [3.735, 4.767, 25.6], [7.217, 0.972, 21.727], [7.259, 3.623, 21.94], [2.202, 6.564, 20.557], [8.975, 4.814, 23.647], [1.852, 8.968, 19.914], [8.984, 7.535, 23.839], [8.984, 0.813, 25.225], [5.483, 10.062, 23.641], [0.422, 1.028, 13.903], [7.114, 5.618, 18.249], [5.504, 10.262, 21.522], [0.24, 8.897, 22.041], [1.985, 6.062, 25.227], [5.521, 1.183, 19.881], [9.344, 8.994, 19.883], [8.974, 10.063, 23.641], [2.03, 1.178, 19.86], [7.232, 4.77, 25.608], [5.484, 4.814, 23.646], [5.486, 0.812, 25.227], [9.543, 6.268, 19.64], [5.65, 5.016, 21.546], [3.704, 8.887, 21.88], [3.734, 1.958, 25.653], [0.235, 3.398, 24.127], [0.248, 2.338, 20.206], [1.848, 4.923, 21.584], [1.982, 4.809, 23.645], [1.518, 3.386, 16.069], [3.736, 8.648, 24.124], [1.985, 2.283, 23.835], [5.485, 7.535, 23.842], [1.982, 10.058, 23.64], [1.995, 1.893, 17.23], [9.027, 5.045, 21.467], [0.232, 10.017, 25.593], [0.236, 7.21, 25.653], [3.751, 0.994, 21.715], [1.168, 0.042, 17.061], [0.235, 8.647, 24.123], [5.365, 9.184, 14.958], [7.235, 3.403, 24.13], [8.944, 10.244, 21.514], [7.236, 7.211, 25.655], [3.735, 3.399, 24.127], [1.938, 3.673, 20.024], [7.241, 2.378, 20.242], [0.236, 1.958, 25.652], [8.983, 6.064, 25.23], [5.487, 2.285, 23.841], [4.989, 6.438, 20.341], [3.645, 7.864, 19.785], [5.486, 6.063, 25.231], [8.985, 2.287, 23.839], [0.234, 4.768, 25.598], [5.356, 9.105, 19.868], [3.696, 2.425, 20.228], [3.732, 3.93, 21.919], [1.985, 7.532, 23.837], [7.36, 6.129, 21.514], [7.234, 8.652, 24.127], [9.038, 4.658, 17.631], [0.156, 6.17, 21.943], [9.415, 9.65, 15.67], [0.134, 2.281, 18.183], [4.895, 0.694, 14.137], [7.282, 7.59, 19.621], [3.031, 1.191, 15.475], [9.511, 0.024, 17.817], [3.774, 2.405, 18.153], [4.787, 5.283, 12.915], [8.284, 5.962, 15.615], [5.501, 3.708, 20.0], [7.472, 8.257, 15.515], [2.656, 7.773, 15.721], [9.195, 3.32, 12.69], [7.209, 2.576, 17.918], [1.192, 9.571, 14.95], [7.412, 4.877, 13.967], [0.236, 0.879, 21.655], [5.411, 0.026, 17.796], [4.074, 7.45, 13.794], [5.96, 3.592, 15.73], [3.952, 8.754, 17.821], [8.262, 9.347, 13.22], [5.086, 4.729, 17.732], [6.733, 1.022, 15.784], [1.827, 2.784, 13.946], [8.47, 2.981, 15.577], [0.198, 3.625, 21.947], [8.717, 1.068, 13.778]]}, "structure_after_r2SCAN": {"cell_angstrom": [10.5, 10.5, 31.0], "elements": "O Si O O O O O O O O O O O Si Si Si O O Si Si O O O O Si Si O Si Si O Si O Si O O O O Si O Si Si O O O Si O O O O O Si O O O O O O O Si O Si O Si O O Si Si Si Si O O O Hf O O Hf Hf O O O O O O O O O O O O Hf O O O Hf O Hf O O O O O O Hf O Hf O O Hf Hf Hf O O Hf O O O Hf Hf O O O O Hf O Hf Hf O Hf O Hf O Hf O O Hf Hf O O O Hf O O O Hf Pm O O O Pm Pm O Pm O O O O Pm O O O Pm Pm O Pm Pm O O O Pm O Pm O O Pm", "tags": "011001110001000011001101111100011001001110000010100101100001111000110011111211222221112122211112112122211122112122221122112121221122211222111212111111111111111111111111111111", "positions_angstrom": [[9.02, 7.674, 6.226], [8.131, 7.911, 12.336], [3.242, 6.347, 10.952], [6.569, 7.898, 8.836], [5.704, 0.952, 7.878], [4.942, 6.507, 15.845], [3.372, 6.257, 17.857], [2.604, 1.942, 9.47], [7.184, 9.766, 6.288], [5.627, 4.313, 5.66], [6.888, 3.154, 7.545], [1.097, 2.958, 11.338], [9.786, 10.264, 6.186], [10.114, 6.482, 6.564], [3.222, 9.884, 6.506], [6.782, 3.162, 5.916], [9.496, 7.081, 12.7], [1.561, 7.537, 13.205], [4.653, 4.762, 6.926], [9.652, 3.538, 6.201], [5.664, 5.783, 10.469], [0.752, 6.866, 10.699], [3.261, 10.345, 8.058], [5.927, 2.329, 9.938], [7.068, 2.502, 16.035], [1.993, 6.232, 9.889], [2.159, 10.109, 10.523], [0.536, 6.723, 12.326], [9.175, 4.836, 8.823], [6.327, 1.685, 5.426], [5.993, 0.391, 6.354], [7.188, 10.402, 10.051], [3.369, -0.021, 11.58], [0.166, 2.249, 6.059], [3.303, 5.57, 6.501], [0.587, 5.074, 12.549], [5.41, 5.811, 7.892], [2.508, 6.942, 6.918], [3.564, 9.413, 12.78], [4.405, 5.241, 11.338], [7.65, 8.956, 9.495], [2.224, 7.022, 8.511], [3.272, 8.268, 6.426], [9.987, 6.098, 8.156], [8.67, 9.215, 6.717], [1.891, 0.118, 5.885], [8.201, 8.082, 10.734], [4.352, 3.371, 7.762], [6.567, 1.242, 12.317], [10.084, 5.055, 5.754], [0.534, 0.724, 6.588], [9.685, 4.418, 10.282], [1.067, 7.062, 6.207], [4.753, 0.038, 10.724], [7.442, 9.033, 17.416], [8.748, 9.251, 8.338], [8.274, 3.358, 5.345], [9.363, 3.619, 7.784], [5.638, 2.512, 8.351], [3.727, 3.794, 10.987], [6.133, 0.913, 10.79], [3.301, 1.381, 12.37], [10.279, 3.924, 11.681], [4.597, 10.316, 5.786], [0.81, 0.624, 8.218], [6.348, 6.304, 9.091], [2.346, 3.295, 10.284], [3.72, 7.272, 16.629], [2.168, 0.381, 9.108], [7.698, 5.417, 9.086], [6.976, 6.996, 13.046], [1.854, 4.638, 9.484], [0.436, 7.476, 20.117], [8.922, 0.984, 19.509], [7.346, 8.837, 21.523], [2.066, 0.698, 24.826], [2.096, 10.192, 21.071], [9.056, 3.54, 19.57], [3.815, 7.097, 25.258], [3.815, 9.904, 25.198], [7.314, 9.906, 25.206], [7.316, 1.848, 25.257], [3.815, 4.655, 25.204], [7.286, 0.86, 21.354], [7.342, 3.504, 21.549], [2.288, 6.455, 20.25], [9.055, 4.702, 23.25], [1.921, 8.843, 19.549], [9.064, 7.423, 23.442], [9.064, 0.701, 24.828], [5.564, 9.95, 23.245], [0.445, 0.857, 13.572], [7.06, 5.604, 18.017], [5.597, 10.164, 21.126], [0.316, 8.777, 21.651], [2.065, 5.949, 24.831], [5.615, 1.046, 19.449], [9.414, 8.855, 19.502], [9.054, 9.95, 23.244], [2.126, 1.058, 19.442], [7.313, 4.657, 25.212], [5.564, 4.701, 23.249], [5.566, 0.7, 24.83], [9.599, 6.144, 19.223], [5.742, 4.896, 21.165], [3.783, 8.776, 21.493], [3.815, 1.845, 25.256], [0.316, 3.286, 23.73], [0.306, 2.218, 19.795], [1.926, 4.778, 21.19], [2.063, 4.697, 23.248], [1.627, 3.194, 15.809], [3.817, 8.535, 23.727], [2.066, 2.171, 23.439], [5.565, 7.422, 23.445], [2.062, 9.946, 23.243], [2.077, 1.699, 16.947], [9.102, 4.92, 21.082], [0.313, 9.905, 25.196], [0.316, 7.097, 25.256], [3.841, 0.871, 21.306], [1.242, -0.204, 16.819], [0.316, 8.534, 23.726], [5.457, 9.072, 14.94], [7.315, 3.291, 23.733], [9.009, 10.121, 21.116], [7.317, 7.099, 25.259], [3.816, 3.286, 23.73], [1.996, 3.545, 19.622], [7.307, 2.264, 19.843], [0.317, 1.846, 25.255], [9.064, 5.951, 24.834], [5.568, 2.173, 23.444], [5.077, 6.346, 20.038], [3.737, 7.74, 19.496], [5.566, 5.95, 24.834], [9.065, 2.174, 23.442], [0.314, 4.655, 25.201], [5.5, 8.959, 19.518], [3.796, 2.308, 19.82], [3.805, 3.8, 21.53], [2.065, 7.42, 23.441], [7.456, 6.008, 21.141], [7.315, 8.54, 23.73], [8.931, 4.656, 17.37], [0.221, 6.046, 21.548], [9.418, 9.702, 15.357], [0.166, 2.04, 17.806], [4.936, 0.523, 14.002], [7.359, 7.486, 19.327], [3.002, 0.947, 15.179], [9.641, -0.168, 17.539], [3.87, 2.351, 17.767], [4.78, 5.275, 12.89], [8.343, 5.908, 15.466], [5.558, 3.602, 19.623], [7.594, 8.177, 15.258], [2.674, 7.708, 15.503], [9.164, 3.28, 12.625], [7.284, 2.678, 17.642], [1.261, 9.51, 14.706], [7.426, 4.786, 13.853], [0.306, 0.757, 21.228], [5.559, -0.285, 17.457], [4.13, 7.385, 13.715], [6.028, 3.64, 15.486], [4.028, 8.585, 17.558], [8.063, 9.319, 13.1], [5.113, 4.644, 17.433], [6.595, 1.003, 15.649], [1.846, 2.528, 13.728], [8.451, 2.826, 15.259], [0.274, 3.5, 21.565], [8.756, 0.964, 13.679]]}, "notes_on_the_results": {"known_limit": "Where our DFT code holds a lanthanide's 4f shell in the core, it uses pslibrary's PAW files with an added f projector. That projector was set by agreement with VASP, so a repeat in VASP isn't wholly independent. "}, "run_times": ["melt and quench of 2 cells with the learned potential PET-MAD, 64 runs (174 atoms): 4,081 to 6,000 s each on 4 vCPUs (AMD EPYC).", "r²SCAN relaxation in our DFT code, 128 runs (174 atoms): 169 to 997 s each on 16 vCPUs (AMD EPYC, Intel Xeon).", "HSE06 single point in our DFT code, 4 runs (174 atoms): 548 to 1,548 s each on 16 vCPUs (AMD EPYC, Intel Xeon)."]}